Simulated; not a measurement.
{"formula": "ZrO2", "space_group": "Pca2_1", "property": "a dopant's or impurity's charge states, levels and formation energy", "of": {"defect": "Si on Zr's site"}, "series": ["Guests on Zr's site in ZrO2 (Pca2_1)", "Si on Zr's site in different crystals"], "results": {"r²SCAN": {"method": {"name": "r²SCAN supercell at one k-point, searched from several starting structures in PBEsol, corrected for its size, and set against HSE06's band edges, with the energies of the states that are stable or nearly so from a larger supercell of 192 atoms", "program": "VASP 6.6.1 for the supercells and the alignment of the band edges, and our DFT code for the host's permittivities, gap in HSE06 and competing phases, with our own scripts for the search, the relaxations and the size correction", "known_error": "As it's run here, against 16 measured levels of s and p elements on a site (12 in Si or Ge), this method was 0.09 eV off on average, or 7% of the gap (34% at worst), where guessing mid-gap is 31% off. That passed our mark. It gave no value for 2 more. The tests of the method as it's run here weren't blind: the calculation, and our rules for which values count, were refined after results on those cases had been seen, though nothing was fitted to them. Formation energies were checked only for 8 interstitial 3d metals in Si, and were 0.43 eV (16%) from measured ones on average, and mostly too low.", "formation_energies": "They are VASP's, all lowered by 0.04 eV, which is our DFT code's difference from it on single points at a charge of 0, each with its own elements. That is because VASP's PAW files here are lighter. At a charge of +4 the shifted energy still lies about 0.12 eV above our DFT code's."}, "values": {"host_band_gap_in_HSE06_eV": 5.5, "stable_charges": [0, -1, -2], "further_charges_may_be_stable": true, "transition_levels": [{"charges": "0/-1", "above_valence_band_eV": 4.79, "below_conduction_band_eV": 0.71}, {"charges": "-1/-2", "above_valence_band_eV": 4.93, "below_conduction_band_eV": 0.57}], "formation_energy_with_fermi_level_at_valence_band_top_eV": {"0": 2.77, "-1": 7.56, "-2": 12.5}, "formation_energy_with_fermi_level_in_mid_gap_eV": 2.77, "growth_for_these_energies": {"favours_the_defect": "most", "chemical_potentials_from_elements_at_0_K_eV": {"Si": -7.16, "Zr": -8.99}, "in_equilibrium_with": ["solid ZrSiO₄ from the Materials Project"]}, "unpaired_electrons": {"0": 0, "-1": 1, "-2": 0}}, "bader_charges": {"method": "Bader's partition of r²SCAN's density in our DFT code, on VASP's structures and spins, in units of e. They are usually much smaller than formal charges.", "by_the_cell's_charge": {"+4": {"guest": 3.31, "atom_that_it_replaces": 2.69, "nearest_neighbours": [{"element": "O", "count": 5, "mean_charge": -1.37, "in_the_perfect_crystal": -1.35}]}, "+2": {"guest": 3.29, "atom_that_it_replaces": 2.69, "nearest_neighbours": [{"element": "O", "count": 4, "mean_charge": -1.54, "in_the_perfect_crystal": -1.35}]}, "0": {"guest": 3.28, "atom_that_it_replaces": 2.69, "nearest_neighbours": [{"element": "O", "count": 5, "mean_charge": -1.48, "in_the_perfect_crystal": -1.35}]}, "−1": {"guest": 2.52, "atom_that_it_replaces": 2.69, "nearest_neighbours": [{"element": "O", "count": 3, "mean_charge": -1.53, "in_the_perfect_crystal": -1.34}]}, "−2": {"guest": 1.9, "atom_that_it_replaces": 2.69, "nearest_neighbours": [{"element": "O", "count": 3, "mean_charge": -1.5, "in_the_perfect_crystal": -1.34}]}}}, "second_code": {"method": "Our DFT code repeated the stable states in r²SCAN as single points on VASP's structures and spins, with its own PAW files and its own energies of the elements. It then searched each for a lower electronic state, with the spin free and the atoms held. The structures, the band edges, any change in a larger supercell and any hydrogen-like estimate are taken from the first calculation, so those aren't checked.", "levels_above_valence_band": {"(0/−1)": {"VASP_eV": 4.79, "dft_eV": 4.79, "difference_as_percent_of_the_gap": 0.0}, "(−1/−2)": {"VASP_eV": 4.93, "dft_eV": 4.94, "difference_as_percent_of_the_gap": 0.2}}, "formation_energy_from_the_elements_in_mid_gap": {"VASP_eV": 4.66, "dft_eV": 4.61, "difference_as_percent": -1.0}, "search_by_charge": {"+4": "It found no state more than 0.05 eV lower.", "+2": "It found no state more than 0.05 eV lower.", "0": "It found no state more than 0.05 eV lower.", "−1": "It found no state more than 0.05 eV lower.", "−2": "It found no state more than 0.05 eV lower."}}, "g0w0": {"method": "Our DFT code ran G₀W₀ from r²SCAN, without spin–orbit coupling, on the host's own cell, with a k-mesh of 3×3×3, and on the defect's closed shells, with the supercell's 96 sites and one k-point. A closed shell's quasiparticle gives the level with the atoms held, and our own code corrects that for the cell's size, taking its charge as a point. VASP's energy of the relaxation that follows is added where an electron leaves, and subtracted where one arrives. A level that takes several electrons at once is the mean of its steps. These levels weren't converged in the cell's size or checked against measurements, and a d or f level can depend strongly on the functional from which G₀W₀ starts.", "host's_gap_eV": 5.74, "levels": {"(−1/−2)": {"r²SCAN's_level_as_percent_of_HSE06's_gap": 90, "G₀W₀'s_level_above_its_valence_band_eV": 5.04, "as_percent_of_its_gap": 88, "steps": [{"from_charge": -2, "to_charge": -1, "G₀W₀'s_level_with_the_atoms_held_eV": 3.93, "r²SCAN's_relaxation_energy_eV": 1.13, "change_in_a_larger_supercell_eV": -0.01}]}}}}, "HSE06": {"method": {"name": "HSE06 supercell at one k-point, with the atoms relaxed from where r²SCAN left them after a search in PBEsol, and also from where the other hybrid did, and corrected for its size, with r²SCAN's changes of energy in a larger supercell of 192 atoms", "program": "Our DFT code, after the semilocal runs in VASP 6.6.1, with our own scripts for the search, the relaxations and the size correction", "known_error": "As it's run here, against 18 measured levels of s and p elements on a site (13 in Si or Ge), this method was 0.08 eV off on average, or 9% of the gap (36% at worst), and mostly too high, where guessing mid-gap is 32% off. That passed our mark. The tests of the method as it's run here weren't blind: the calculation, and our rules for which values count, were refined after results on those cases had been seen, though nothing was fitted to them."}, "values": {"host_band_gap_eV": 5.53, "stable_charges": null, "transition_levels": [{"charges": "+4/+2", "above_valence_band_eV": null, "below_conduction_band_eV": null}, {"charges": "+2/0", "above_valence_band_eV": null, "below_conduction_band_eV": null}, {"charges": "0/-2", "above_valence_band_eV": 4.89, "below_conduction_band_eV": 0.63}]}}, "DD-RSH-CAM": {"method": {"name": "DD-RSH-CAM supercell at one k-point, with the atoms relaxed from where r²SCAN left them after a search in PBEsol, and also from where the other hybrid did, and corrected for its size, with r²SCAN's changes of energy in a larger supercell of 192 atoms", "program": "Our DFT code, after the semilocal runs in VASP 6.6.1, with our own scripts for the search, the relaxations and the size correction", "known_error": "As it's run here, against 16 measured levels of s and p elements on a site (13 in Si or Ge), this method was 0.10 eV off on average, or 10% of the gap (42% at worst), and mostly too high, where guessing mid-gap is 31% off. That passed our mark. It gave no value for 2 more. The tests of the method as it's run here weren't blind: the calculation, and our rules for which values count, were refined after results on those cases had been seen, though nothing was fitted to them."}, "values": {"host_band_gap_eV": 6.48, "stable_charges": null, "transition_levels": [{"charges": "+4/+2", "above_valence_band_eV": null, "below_conduction_band_eV": null}, {"charges": "+2/0", "above_valence_band_eV": null, "below_conduction_band_eV": null}, {"charges": "0/-2", "above_valence_band_eV": 5.52, "below_conduction_band_eV": 0.96}]}}}, "agreement": "This defect has no settled list of stable charges in HSE06 or DD-RSH-CAM, so the functionals aren't compared on those, or on whether it has donor or acceptor levels. The one level that can be compared is (0/−2): HSE06 and DD-RSH-CAM put it 88% and 85% of the way up their gaps, and differ by 3% of the gap. Levels that aren't settled in HSE06 and DD-RSH-CAM are left out of this comparison, and may differ more. These results aren't independent: the hybrids start from r²SCAN's structures and spins, or from each other's, and try no other charge, and r²SCAN takes HSE06's band edges.", "formation_energy_from_the_elements_in_mid_gap": {"about": "The guest comes from its element at 0 K, and any atom that it replaces returns to its own, so no compound limits their chemical potentials. The Fermi level is in the middle of HSE06's gap, and each method has its own lowest charge there. The elements have r²SCAN's structures and magnetic orders in each method, but for weak moments and moves worth under 0.05 eV, and any change that r²SCAN found in a larger supercell is added in each. Unless it's noted otherwise, the r²SCAN and rev-vdW-DF2 values are VASP's, shifted by our DFT code's difference from it on single points in r²SCAN. The HSE06 value comes from the same code and supercells as its levels, with no dispersion forces. The rev-vdW-DF2 value comes from single points in VASP on r²SCAN's structures and spins, at each charge within 0.5 eV of the lowest in r²SCAN. HSE06's and rev-vdW-DF2's formation energies haven't been checked against measurements. HSE06's value rests on elemental Zr, and a hybrid is poorly suited to a metal with partly filled d bands.", "r²SCAN": {"program": "VASP, shifted towards our DFT code", "charge": 0, "energy_eV": 4.61}, "HSE06": {"program": "our DFT code", "charge": 0, "energy_eV": 4.53, "by_charge_with_fermi_level_at_valence_band_top_eV": {"0": 4.53, "−2": 14.32}}, "rev-vdW-DF2": {"program": "VASP, shifted towards our DFT code", "charge": 0, "energy_eV": 4.34}, "agreement": {"on_the_sign": "they agree", "spread_eV": 0.27, "spread_as_percent_of_the_mean_size": 6}}, "explaining_quantities": {"about": "These are for the first supercell, and the charges that came out stable, except those whose energy is only an estimate. Each functional relaxes from the last one's structure, and stops once it's predicted to gain under 8 meV more (16 in r²SCAN, after its first step), so distances may be a few hundredths of an Å off its own minimum, or still the last one's. One k-point can split bonds that should be equal, by as much as 6% for a soft centre in a narrow gap, and so a splitting of that size doesn't show a real distortion. A guest's move off its site may be false too. Orbitals are Kohn–Sham ones at the supercell's one k-point, which misses the band edges, and count from that functional's own valence-band top with no correction for the cell's charge, so they aren't transition levels. The nearest atoms needn't all be bonded.", "host_band_edges_on_r²SCAN's_structure_with_the_mean_potentials_aligned": {"r²SCAN": {"valence_band_top_eV": 0.0, "conduction_band_bottom_eV": 4.39}, "HSE06": {"valence_band_top_eV": -0.73, "conduction_band_bottom_eV": 4.77}}, "host_static_permittivity_in_r²SCAN_principal_values": [21.9, 27.6, 28.1], "r²SCAN": {"moments_and_shares": "within VASP's atomic spheres", "nearest_atoms_of_the_replaced_atom_Å": {"O": [2.04, 2.13, 2.14, 2.16, 2.16, 2.26, 2.26]}, "by_charge": {"+4": {"is_settled": false, "nearest_atoms_Å": {"O": [1.71, 1.73, 1.74, 1.78, 1.8, 2.53, 2.8]}, "guest_off_its_site_Å": 0.71, "largest_move_of_a_host_atom_Å": 1.7, "the_cell's_moment_μB": 0, "highest_filled_orbital": {"eV": -0.09, "percent_on_the_guest": 0}, "lowest_empty_orbital": {"eV": 3.59, "percent_on_the_guest": 0}}, "+2": {"is_settled": false, "nearest_atoms_Å": {"O": [1.68, 1.7, 1.7, 1.7, 2.59, 2.62, 2.96]}, "guest_off_its_site_Å": 0.24, "largest_move_of_a_host_atom_Å": 0.99, "the_cell's_moment_μB": 0, "highest_filled_orbital": {"eV": -0.02, "percent_on_the_guest": 0}, "lowest_empty_orbital": {"eV": 3.61, "percent_on_the_guest": 0}}, "0": {"nearest_atoms_Å": {"O": [1.74, 1.79, 1.8, 1.86, 1.87, 2.19, 3.02]}, "guest_off_its_site_Å": 0.27, "largest_move_of_a_host_atom_Å": 0.58, "the_cell's_moment_μB": 0, "highest_filled_orbital": {"eV": -0.01, "percent_on_the_guest": 0}, "lowest_empty_orbital": {"eV": 4.42, "percent_on_the_guest": 0}}, "-1": {"nearest_atoms_Å": {"O": [1.69, 1.7, 1.73, 2.49, 2.54, 2.79, 2.97]}, "guest_off_its_site_Å": 0.59, "largest_move_of_a_host_atom_Å": 0.3, "the_cell's_moment_μB": 1, "moment_on_the_guest_μB": 0.34, "highest_filled_orbital": {"eV": 2.73, "percent_on_the_guest": 42}, "lowest_empty_orbital": {"eV": 4.38, "percent_on_the_guest": 3}}, "-2": {"nearest_atoms_Å": {"O": [1.75, 1.83, 1.84, 2.63, 2.65, 2.82, 2.93]}, "guest_off_its_site_Å": 0.51, "largest_move_of_a_host_atom_Å": 0.4, "the_cell's_moment_μB": 0, "highest_filled_orbital": {"eV": 3.34, "percent_on_the_guest": 43}, "lowest_empty_orbital": {"eV": 4.43, "percent_on_the_guest": 0}}}}, "HSE06": {"moments_and_shares": "Hirshfeld's and Voronoi's, in our DFT code", "nearest_atoms_of_the_replaced_atom_Å": {"O": [2.04, 2.13, 2.13, 2.15, 2.16, 2.26, 2.29]}, "by_charge": {"+4": {"is_settled": false, "nearest_atoms_Å": {"O": [1.7, 1.71, 1.72, 1.8, 1.8, 2.52, 2.83]}, "guest_off_its_site_Å": 0.73, "largest_move_of_a_host_atom_Å": 1.71, "the_cell's_moment_μB": 0, "highest_filled_orbital": {"eV": -0.06, "percent_on_the_guest": 1}, "lowest_empty_orbital": {"eV": 5.25, "percent_on_the_guest": 1}}, "+2": {"is_settled": false, "nearest_atoms_Å": {"O": [1.67, 1.69, 1.69, 1.7, 2.63, 2.68, 2.95]}, "guest_off_its_site_Å": 0.24, "largest_move_of_a_host_atom_Å": 1.04, "the_cell's_moment_μB": 0, "highest_filled_orbital": {"eV": -0.02, "percent_on_the_guest": 0}, "lowest_empty_orbital": {"eV": 5.34, "percent_on_the_guest": 0}}, "0": {"is_settled": false, "nearest_atoms_Å": {"O": [1.74, 1.78, 1.8, 1.86, 1.87, 2.21, 3.05]}, "guest_off_its_site_Å": 0.27, "largest_move_of_a_host_atom_Å": 0.57, "the_cell's_moment_μB": 0, "highest_filled_orbital": {"eV": -0.03, "percent_on_the_guest": 0}, "lowest_empty_orbital": {"eV": 5.57, "percent_on_the_guest": 0}}, "-2": {"is_settled": false, "nearest_atoms_Å": {"O": [1.75, 1.83, 1.84, 2.69, 2.73, 2.86, 2.99]}, "guest_off_its_site_Å": 0.53, "largest_move_of_a_host_atom_Å": 0.44, "the_cell's_moment_μB": 0, "highest_filled_orbital": {"eV": 3.63, "percent_on_the_guest": 50}, "lowest_empty_orbital": {"eV": 5.57, "percent_on_the_guest": 0}}}}, "DD-RSH-CAM": {"moments_and_shares": "Hirshfeld's and Voronoi's, in our DFT code", "nearest_atoms_of_the_replaced_atom_Å": {"O": [2.04, 2.12, 2.12, 2.13, 2.17, 2.26, 2.32]}, "by_charge": {"+4": {"is_settled": false, "nearest_atoms_Å": {"O": [1.67, 1.7, 1.7, 1.8, 1.81, 2.51, 2.87]}, "guest_off_its_site_Å": 0.75, "largest_move_of_a_host_atom_Å": 1.73, "the_cell's_moment_μB": 0, "highest_filled_orbital": {"eV": -0.05, "percent_on_the_guest": 1}, "lowest_empty_orbital": {"eV": 6.28, "percent_on_the_guest": 1}}, "+2": {"is_settled": false, "nearest_atoms_Å": {"O": [1.66, 1.68, 1.68, 1.69, 2.66, 2.73, 2.93]}, "guest_off_its_site_Å": 0.23, "largest_move_of_a_host_atom_Å": 1.08, "the_cell's_moment_μB": 0, "highest_filled_orbital": {"eV": -0.03, "percent_on_the_guest": 0}, "lowest_empty_orbital": {"eV": 6.38, "percent_on_the_guest": 0}}, "0": {"is_settled": false, "nearest_atoms_Å": {"O": [1.69, 1.76, 1.77, 1.82, 1.87, 2.46, 3.05]}, "guest_off_its_site_Å": 0.25, "largest_move_of_a_host_atom_Å": 0.61, "the_cell's_moment_μB": 0, "highest_filled_orbital": {"eV": -0.02, "percent_on_the_guest": 0}, "lowest_empty_orbital": {"eV": 6.54, "percent_on_the_guest": 0}}, "-2": {"is_settled": false, "nearest_atoms_Å": {"O": [1.73, 1.8, 1.82, 2.73, 2.78, 2.87, 3.05]}, "guest_off_its_site_Å": 0.56, "largest_move_of_a_host_atom_Å": 0.47, "the_cell's_moment_μB": 0, "highest_filled_orbital": {"eV": 3.99, "percent_on_the_guest": 52}, "lowest_empty_orbital": {"eV": 6.53, "percent_on_the_guest": 0}}}}}, "structure": {"host": {"relaxed_in": "r²SCAN", "relaxed_by": "our DFT code", "cell": {"a": 5.286, "b": 5.072, "c": 5.097}, "sites": [["Zr", "4a", 0.0306, 0.2335, 0], ["O", "4a", 0.1342, 0.4323, 0.3583], ["O", "4a", 0.2294, 0.9637, 0.7512]], "starting_structure": "a calculated one from the Materials Project"}, "defect_in_r²SCAN": {"supercell_vectors_Å": [[10.572, 0.0, 0.0], [5.286, -10.144, 0.0], [5.286, 0.0, -10.195]], "the_16_nearest_atoms_from_the_guest_by_charge_Å": {"+4, not settled": [["O", -1.18, -0.38, 1.17], ["O", 0.35, 1.67, 0.25], ["O", 1.11, -0.54, -1.22], ["O", -1.32, -0.15, -1.19], ["O", 1.22, -0.66, 1.14], ["O", 0.6, 1.75, 1.72], ["O", -0.76, -2.59, -0.72], ["Zr", -0.24, -1.67, -2.6], ["Zr", -0.26, -1.71, 2.58], ["Zr", -2.58, -1.74, -0.01], ["Zr", 2.75, -1.72, -0.04], ["O", 2.84, 1.82, -0.87], ["Zr", 2.42, 0.67, 2.49], ["O", -2.01, 2.39, 1.73], ["O", 0.7, 1.7, -3.22], ["Zr", 2.49, 0.65, -2.68]], "+2, not settled": [["O", -0.75, 1.24, -0.84], ["O", -1.01, -1.0, 0.94], ["O", 0.93, -0.86, -1.14], ["O", 0.82, 0.91, 1.19], ["O", 1.55, -1.62, 1.29], ["O", -1.67, -1.34, -1.5], ["O", -1.87, 1.54, 1.7], ["O", 2.91, 1.0, -0.93], ["Zr", -0.08, -2.48, 2.39], ["Zr", 2.51, -0.16, 2.41], ["Zr", -2.5, 2.51, -0.08], ["Zr", -0.12, 2.55, 2.46], ["Zr", -0.2, -2.46, -2.58], ["Zr", -2.51, -2.57, -0.12], ["O", 0.78, 0.9, -3.41], ["O", -0.69, -3.52, -0.8]], "0": [["O", -0.98, 1.23, -0.76], ["O", 0.36, 0.82, 1.55], ["O", 0.46, -1.18, -1.28], ["O", 1.53, 0.81, -0.69], ["O", -1.3, -1.03, 0.87], ["O", 1.18, -1.47, 1.11], ["O", -2.09, -1.47, -1.61], ["O", -2.25, 1.56, 1.75], ["Zr", 2.2, -0.17, 2.41], ["Zr", 2.05, -0.16, -2.58], ["Zr", -0.44, -2.46, 2.29], ["Zr", -0.45, 2.52, 2.45], ["Zr", 2.47, 2.54, -0.1], ["O", 0.38, 0.86, -3.45], ["Zr", 2.48, -2.62, -0.04], ["Zr", -0.54, -2.51, -2.61]], "-1": [["O", -0.98, 1.17, -0.71], ["O", 0.33, 0.53, 1.59], ["O", 1.5, 0.43, -0.75], ["O", 1.09, -1.91, 1.18], ["O", -1.67, -1.52, 1.16], ["O", 1.03, -2.1, -1.52], ["O", -1.91, -1.68, -1.52], ["O", -2.31, 1.21, 1.76], ["Zr", 2.12, -0.57, 2.41], ["Zr", 2.47, 2.21, -0.1], ["Zr", -0.55, 2.23, 2.46], ["O", 0.34, 0.46, -3.38], ["Zr", 2.08, -0.6, -2.67], ["Zr", -0.51, 2.17, -2.68], ["O", 0.87, 3.15, -1.38], ["O", 1.07, 3.18, 1.17]], "-2": [["O", -0.89, 1.38, -0.61], ["O", 0.44, 0.59, 1.68], ["O", 1.61, 0.53, -0.71], ["O", 1.17, -1.94, 1.33], ["O", -1.68, -1.55, 1.34], ["O", 1.16, -2.12, -1.45], ["O", -1.91, -1.7, -1.43], ["O", -2.24, 1.23, 1.84], ["Zr", 2.14, -0.52, 2.49], ["O", 0.4, 0.52, -3.28], ["Zr", 2.14, -0.55, -2.54], ["Zr", 2.52, 2.24, -0.01], ["Zr", -0.48, 2.23, 2.54], ["Zr", -0.45, 2.23, -2.57], ["Zr", -2.77, 2.22, 0.0], ["O", 0.94, 3.23, -1.29]]}}}, "notes": {"on all the methods": ["Charges from +4 to −2 were calculated, in a supercell of 96 atoms whose images lie 10.6 Å apart. There, at one mean-value k-point, away from Γ, VASP relaxed 166 defect structures with PBEsol, and then, with r²SCAN, the best at each charge that the defect held. A relaxation stops, often at its first step in the second functional, once it is predicted to gain under 4 meV more in the first or 8 meV in the second (16 after its first step), and that gain is counted. One that runs out of steps may have up to 50 meV left. The size correction (after Kumagai and Oba) uses a static permittivity of 22 to 28 by axis. Of the structures in PBEsol, 76 began from random distortions, at charges of +4, +3, +2, +1, 0, −1 and −2, and 30 of these came to no usable end. Where PBEsol left other forms near the best there, the lowest few were relaxed in r²SCAN too. Last, 15 in PBEsol began from the best structure of a nearby charge. That stage, with its finds carried to nearby charges, lowered the first supercell's own state by 0.06 eV at +2. Since the first supercell's size can decide between close structures, one more of them, at a charge of +4, was relaxed in r²SCAN in a larger one too. No clearly lower state came of that.", "An electron that might trap itself beside it wasn't sought.", "This Si has no valence electron left to give once the defect's charge is 0, so at +2 and +4 the further holes are on the host's atoms.", "Only the nearest neighbours are listed, so longer bonds may be left out.", "Every value leaves out spin–orbit coupling, which in r²SCAN hardly changes the host's gap.", "The host was relaxed with its symmetry kept. On a coarser k-mesh that both codes took, VASP's gap with the supercell's PAW files differs from our DFT code's in HSE06 by +0.004 eV (+0.1%), and in DD-RSH-CAM by +0.013 eV (+0.2%).", "DD-RSH-CAM's share of exact exchange comes from the electronic permittivity in r²SCAN, and wasn't made self-consistent. Fitted to the screening in the random-phase approximation on r²SCAN's bands, its inverse range is 1.49 Å⁻¹.", "The search can still miss a lower structure. In 91 settled defects of a random sample, twelve further random starting structures at each charge that they held lowered the least energy at some Fermi level by over 0.1 eV in 11, in r²SCAN's first supercell. The median of those falls was 0.4 eV (17% of the gap), and the largest 1.9 eV. Counting unstable charges too, 27 of 424 states fell by over 0.1 eV. This record's values include no such further random structures.", "At a charge of +2, the stage with random starts replaced the search's earlier state, for a gain of under 0.5 eV. That earlier state didn't go on to any larger supercell or hybrid, where it could be the lower. ", "To scale any error here, 0.1 eV is 1.8% of this crystal's gap in HSE06. The tests and other runs of ours that the methods' notes cite mostly used earlier builds of the programs."], "on r²SCAN": ["Aligned by the mean electrostatic potential, HSE06's valence-band top lies 0.73 eV below r²SCAN's, and its conduction-band bottom 0.38 eV above r²SCAN's, whose gap is 4.39 eV with the supercell's settings. Unless it is said below, a deep level stays put while those edges move, so its depth changes by that edge's shift.", "With r²SCAN, VASP also relaxed the states that are stable or nearly so in a larger supercell, of 192 atoms whose images lie 14.4 Å apart, and corrected them likewise. That changed their energies by +0.03 eV at +4, +0.15 eV at +3, +0.06 eV at +2, +0.03 eV at +1, +0.03 eV at 0, 0.00 eV at −1 and −0.02 eV at −2. The results include those changes, while the structures and the relaxation that follows a capture are the first cell's. Any other charge takes the change of the nearest one that was repeated. Counting from the valence-band top, the first cell alone gave (+4/+3) at 0.70 eV; (+3/+2) at 0.74 eV; (+2/0) at 1.16 eV; (0/−1) at 4.83 eV; (−1/−2) at 4.95 eV. Not all of that is settled.", "At a charge of 0, it has 6 O at 1.74 to 2.19 Å, where Zr had 7 O at 2.04 to 2.27 Å (of which 1 O is now 3.02 Å away), and lies 0.3 Å off the site. At a charge of −1, with one unpaired electron and 53% of the atoms' spin on one Si, it has 3 O at 1.69 to 1.73 Å, where Zr had 7 O at 2.04 to 2.27 Å (of which 4 O are now 2.49 to 2.97 Å away), and lies 0.6 Å off the site. At a charge of +2, it has 4 O at 1.68 to 1.70 Å, where Zr had 7 O at 2.04 to 2.27 Å (of which 3 O are now 2.59 to 3.21 Å away), and 2 O atoms have moved 0.7 to 1.0 Å off their sites, and two O have formed a bond of 1.50 Å. At a charge of −2, it has 3 O at 1.75 to 1.84 Å, where Zr had 7 O at 2.04 to 2.27 Å (of which 4 O are now 2.63 to 2.93 Å away), and lies 0.5 Å off the site. At a charge of +4, it has 5 O at 1.71 to 1.80 Å, where Zr had 7 O at 2.04 to 2.27 Å (of which 2 O are now 2.53 to 3.48 Å away), and lies 0.7 Å off the site, and one O atom has moved 1.7 Å off its site, and two O have formed a bond of 1.49 Å.", "The following capture's numbers are only for information, and aren't settled, since the energy of one of its two charges isn't. At a charge of +2 the defect can capture an electron from the conduction-band bottom, which frees 4.29 eV. Its luminescence isn't settled, since with the atoms held the charge of +1 didn't stay on the defect, so these numbers are only for information. The atoms then move, by 7.8 amu^½ Å in mass-weighted distance, and give 3.45 eV to phonons, so the emission peaks at 0.84 eV. Of that relaxation, 0.26 eV is the correction for the cell's size, mostly for the ions' polarisation beyond it. The motion and its forces are only those within the cell. By the forces that set off that motion, the phonons' mean energy is 61 meV, and so the Huang–Rhys factor is 57. That makes the band 1.08 eV wide at half its height in the cold, and 1.19 eV at 300 K. The two states' parabolas cross 0.05 eV up, which is the classical barrier to capture without light. Any error in HSE06's gap passes into these energies. This capture is at the level (+2/+1), 1.21 eV above the valence-band top and 4.29 eV below the conduction-band bottom. That isn't among the levels above, since the state at a charge of +1 misses being stable by 0.06 eV where it comes nearest. In that state, with one unpaired electron and 86% of the atoms' spin on two O, it has 6 O at 1.78 to 1.88 Å, where Zr had 7 O at 2.04 to 2.27 Å (of which 1 O is now 3.02 Å away), and lies 0.4 Å off the site.", "At a charge of +2, but for the move of the valence-band top to HSE06's, holes are bound hardly more deeply than a lone one is in the perfect crystal, if at all. So that charge isn't counted. But it may be real, since it has a new bond between the host's own O atoms, which in r²SCAN came out 1.19 eV lower than the lowest that we found in the perfect crystal. Whether a charge more positive than 0 is stable isn't known, since that turns on an energy that this method can't give.", "These numbers aren't settled, and are only for information. With the Fermi level at the valence-band top, the formation energy came out at −0.99 eV at a charge of +4, −0.18 eV at +3, 0.47 eV at +2 and 1.68 eV at +1. Counted from the valence-band top, the runs put the level (+4/+2) at 0.73 eV and the level (+2/0) at 1.15 eV.", "O₂ is taken as no richer than at 1000 K and 1 bar, and all else is at 0 K.", "The charge −1 is stable by only 0.07 eV, which is within this method's error, so it may not be stable at all. HSE06 often makes so wide a gap too narrow, by a few tenths of an eV or, in the widest, by over 2 eV, so levels may lie further from one edge or both than is given, and one just inside the true gap may be missed. The edges' error also passes into the formation energies of charged states, and of those with a shallow or localised carrier.", "The chemical potentials rest on energies at 0 K in r²SCAN, by our DFT code, of the elements, the host and any competing phases, each relaxed within its symmetry and searched for lower magnetic states in small cells. Those phases were picked from lists of known and predicted crystals by earlier calculations and learned potentials' estimates, so one may have been missed. Unmeasured cells that seem to be only the host with a little of the guest weren't counted.", "The formation energy depends only on the difference between the two chemical potentials, and other pairs may give the same.", "Between the charges +4 and +2 this Si's Bader charge changes by only 0.02 e, so the carriers that make that difference probably lie mostly on the host's atoms.", "Between the charges +2 and 0 this Si's Bader charge changes by only 0.01 e, so the carriers that make that difference probably lie mostly on the host's atoms."], "on HSE06": ["Our DFT code then relaxed the perfect cell and eight of the defect's structures in HSE06, on the same lattice. The perfect cell's atoms moved by up to 0.02 Å, which gained 0.05 eV, and the defect's structures were given the same moves beforehand. The valence-band top and the gap of 5.53 eV are HSE06's by our DFT code for the crystal's own cell, whose atoms were relaxed likewise, but on a k-mesh and with its symmetry kept. That widened the gap by 0.03 eV.", "The study in r²SCAN has these doubts. At a charge of +2, but for the move of the valence-band top to HSE06's, holes are bound hardly more deeply than a lone one is in the perfect crystal, if at all. So that charge isn't counted. But it may be real, since it has a new bond between the host's own O atoms, which in r²SCAN came out 1.19 eV lower than the lowest that we found in the perfect crystal. Whether a charge more positive than 0 is stable isn't known, since that turns on an energy that this method can't give. The hybrid started only from its structures and what those became in the other hybrid, so a level beside a charge of +2 isn't settled here either.", "At each structure's end our DFT code searched for a lower electronic state, with the net spin free. The atoms were held in that search, so it can miss a state that is lower only once they have moved. For the states that count it found none more than 0.03 eV lower.", "At a charge of 0 the defect was also relaxed from the structure and spin that it has in DD-RSH-CAM, which gave no clearly lower state that it holds tightly.", "With r²SCAN, VASP also relaxed the states that are stable or nearly so in a larger supercell, of 192 atoms whose images lie 14.4 Å apart, and corrected them likewise. That changed their energies by +0.03 eV at +4, +0.15 eV at +3, +0.06 eV at +2, +0.03 eV at +1, +0.03 eV at 0, 0.00 eV at −1 and −0.02 eV at −2. HSE06 wasn't run in that cell, and its energies at those charges are given the same changes. Any other charge takes the change of the nearest one that was repeated.", "As the Fermi level rises through the gap, the defect's charge seems to go from +4 to +2, then 0, then −2. (+4/+2) isn't settled, and came out 0.91 eV above the valence-band top and 4.62 eV below the conduction-band bottom. It takes more than one electron at once (negative U), and there the charge +3 lies 0.31 eV higher. (+2/0) isn't settled, and came out 1.31 eV above the valence-band top and 4.22 eV below the conduction-band bottom. It takes more than one electron at once (negative U), and there the charge +1 lies 0.25 eV higher. (0/−2) lies 4.89 eV above the valence-band top and 0.63 eV below the conduction-band bottom. It takes more than one electron at once, but there the charge −1 lies 0.01 eV higher, so near that a negative U isn't shown.", "Counting from the valence-band top, the study from r²SCAN's energies, in HSE06's gap of 5.50 eV on r²SCAN's structure, has (+4/+2) at 0.73 eV; (+2/0) at 1.15 eV; (0/−1) at 4.79 eV; (−1/−2) at 4.93 eV. Not all of that study's levels are settled.", "At a charge of 0, it has 6 O at 1.74 to 2.21 Å, where Zr had 7 O at 2.04 to 2.29 Å (of which 1 O is now 3.05 Å away), and lies 0.3 Å off the site. At a charge of +2, it has 4 O at 1.69 Å, where Zr had 7 O at 2.04 to 2.29 Å (of which 3 O are now 2.63 to 3.26 Å away), and one O atom has moved 1.0 Å away from the defect's site, and two O have formed a bond of 1.45 Å. At a charge of −2, it has 3 O at 1.75 to 1.84 Å, where Zr had 7 O at 2.04 to 2.29 Å (of which 4 O are now 2.69 to 2.99 Å away), and lies 0.5 Å off the site. At a charge of +4, it has 5 O at 1.70 to 1.80 Å, where Zr had 7 O at 2.04 to 2.29 Å (of which 2 O are now 2.52 to 3.52 Å away), and lies 0.7 Å off the site, and one O atom has moved 1.7 Å towards the defect's site, and two O have formed a bond of 1.45 Å.", "The defect's own relaxation in HSE06 gained 0.09 eV at +4, 0.17 eV at +3, 0.07 eV at +2, 0.05 eV at +1, 0.03 eV at 0, 0.05 eV at −1 and 0.04 eV at −2.", "The following capture's numbers are only for information, and aren't settled, since one of its two states isn't counted as stable. At a charge of +2 the defect can capture an electron from the conduction-band bottom, which frees 3.96 eV. Its luminescence isn't settled, since with the atoms held the charge of +1 didn't stay on the defect, so these numbers are only for information. The atoms then move, by 8.3 amu^½ Å in mass-weighted distance, and give 3.71 eV to phonons, so the emission peaks at 0.26 eV. Of that relaxation, 0.25 eV is the correction for the cell's size, mostly for the ions' polarisation beyond it. The motion and its forces are only those within the cell. By the forces that set off that motion, the phonons' mean energy is 39 meV, and so the Huang–Rhys factor is 95. That makes the band 0.90 eV wide at half its height in the cold, and 1.12 eV at 300 K. The two states' parabolas cross 0.00 eV up, which is the classical barrier to capture without light. Any error in HSE06's gap passes into these energies. This capture is at the level (+2/+1), 1.56 eV above the valence-band top and 3.96 eV below the conduction-band bottom. That isn't among the levels above, since the state at a charge of +1 misses being stable by 0.25 eV where it comes nearest. In that state, with one unpaired electron and 70% of the atoms' spin on one O, it has 6 O at 1.79 to 1.87 Å, where Zr had 7 O at 2.04 to 2.29 Å (of which 1 O is now 3.07 Å away), and lies 0.4 Å off the site.", "HSE06 often makes so wide a gap too narrow, by a few tenths of an eV or, in the widest, by over 2 eV, so levels may lie further from one edge or both than is given, and one just inside the true gap may be missed.", "At a charge of +4 or +2, some of the holes are in a bond between the host's own O atoms. In HSE06 the lowest such bond that we found in the perfect crystal, calculated likewise, has its own level (+2/0) 0.73 eV above the valence-band top. The perfect crystal wasn't tried with several such bonds, which may attract each other, so a level at which a second one forms may still be the host's."], "on DD-RSH-CAM": ["Our DFT code then relaxed the perfect cell and eight of the defect's structures in DD-RSH-CAM, on the same lattice. The perfect cell's atoms moved by up to 0.06 Å, which gained 0.20 eV, and the defect's structures were given the same moves beforehand. The valence-band top and the gap of 6.48 eV are DD-RSH-CAM's by our DFT code for the crystal's own cell, whose atoms were relaxed likewise, but on a k-mesh and with its symmetry kept. That widened the gap by 0.08 eV. DD-RSH-CAM's share of exact exchange falls from 100% at short range to 20% at long range, which is the inverse of the crystal's electronic permittivity, and is half way between at 0.3 Å. Where a band edge is made of d levels whose shell isn't full, DD-RSH-CAM's gap can be far too wide: by 1 to 3 eV in the monoxides from MnO to NiO (Liu et al., 2020, J. Phys.: Condens. Matter 32, 015502). In our tests it is 0.7 eV too wide in TiO₂, whose shell is empty, and in LiCoO₂, whose cobalt has no moment, it is 6.5 eV where HSE06 gives 4.2.", "The study in r²SCAN has these doubts. At a charge of +2, but for the move of the valence-band top to HSE06's, holes are bound hardly more deeply than a lone one is in the perfect crystal, if at all. So that charge isn't counted. But it may be real, since it has a new bond between the host's own O atoms, which in r²SCAN came out 1.19 eV lower than the lowest that we found in the perfect crystal. Whether a charge more positive than 0 is stable isn't known, since that turns on an energy that this method can't give. The hybrid started only from its structures and what those became in the other hybrid, so a level beside a charge of +2 isn't settled here either.", "At each structure's end our DFT code searched for a lower electronic state, with the net spin free. The atoms were held in that search, so it can miss a state that is lower only once they have moved. For the states that count it found none more than 0.03 eV lower.", "At a charge of 0 the defect was also relaxed from the structure and spin that it has in HSE06, which gave no clearly lower state that it holds tightly.", "With r²SCAN, VASP also relaxed the states that are stable or nearly so in a larger supercell, of 192 atoms whose images lie 14.4 Å apart, and corrected them likewise. That changed their energies by +0.03 eV at +4, +0.15 eV at +3, +0.06 eV at +2, +0.03 eV at +1, +0.03 eV at 0, 0.00 eV at −1 and −0.02 eV at −2. DD-RSH-CAM wasn't run in that cell, and its energies at those charges are given the same changes. Any other charge takes the change of the nearest one that was repeated.", "As the Fermi level rises through the gap, the defect's charge seems to go from +4 to +2, then 0, then −2. (+4/+2) isn't settled, and came out 1.57 eV above the valence-band top and 4.91 eV below the conduction-band bottom. It takes more than one electron at once (negative U), and there the charge +3 lies 0.26 eV higher. (+2/0) isn't settled, and came out 2.01 eV above the valence-band top and 4.46 eV below the conduction-band bottom. It takes more than one electron at once (negative U), and there the charge +1 lies 0.16 eV higher. (0/−2) lies 5.52 eV above the valence-band top and 0.96 eV below the conduction-band bottom. It takes more than one electron at once, but there the charge −1 lies 0.00 eV higher, so near that a negative U isn't shown.", "Counting from the valence-band top, the study from r²SCAN's energies, in HSE06's gap of 5.5 eV, has (+4/+2) at 0.73 eV; (+2/0) at 1.15 eV; (0/−1) at 4.79 eV; (−1/−2) at 4.93 eV. That puts (+4/+2) 4.76 eV, (+2/0) 4.35 eV, (0/−1) 0.71 eV and (−1/−2) 0.57 eV below HSE06's conduction-band bottom. Not all of that study's levels are settled.", "At a charge of 0, it has 6 O at 1.69 to 2.46 Å, where Zr had 7 O at 2.03 to 2.33 Å (of which 1 O is now 3.05 Å away). At a charge of +2, it has 4 O at 1.68 Å, where Zr had 7 O at 2.03 to 2.33 Å (of which 3 O are now 2.66 to 3.28 Å away), and one O atom has moved 1.1 Å away from the defect's site, and two O have formed a bond of 1.43 Å. At a charge of −2, it has 3 O at 1.73 to 1.82 Å, where Zr had 7 O at 2.03 to 2.33 Å (of which 4 O are now 2.73 to 3.05 Å away), and lies 0.6 Å off the site. At a charge of +4, it has 5 O at 1.67 to 1.81 Å, where Zr had 7 O at 2.03 to 2.33 Å (of which 2 O are now 2.51 to 3.55 Å away), and lies 0.7 Å off the site, and one O atom has moved 1.7 Å towards the defect's site, and two O have formed a bond of 1.43 Å.", "The defect's own relaxation in DD-RSH-CAM gained 0.23 eV at +4, 0.37 eV at +3, 0.16 eV at +2, 0.16 eV at +1, 0.13 eV at 0, 0.15 eV at −1 and 0.11 eV at −2.", "The following capture's numbers are only for information, and aren't settled, since one of its two states isn't counted as stable. At a charge of +2 the defect can capture an electron from the conduction-band bottom, which frees 4.30 eV. Its luminescence isn't settled, since with the atoms held the charge of +1 didn't stay on the defect, so these numbers are only for information. The atoms then move, by 8.6 amu^½ Å in mass-weighted distance, and give 3.88 eV to phonons, so the emission peaks at 0.42 eV. Of that relaxation, 0.24 eV is the correction for the cell's size, mostly for the ions' polarisation beyond it. The motion and its forces are only those within the cell. By the forces that set off that motion, the phonons' mean energy is 23 meV, and so the Huang–Rhys factor is 166. That makes the band 0.71 eV wide at half its height in the cold, and 1.09 eV at 300 K. The two states' parabolas cross 0.01 eV up, which is the classical barrier to capture without light. Any error in DD-RSH-CAM's gap passes into these energies. This capture is at the level (+2/+1), 2.18 eV above the valence-band top and 4.30 eV below the conduction-band bottom. That isn't among the levels above, since the state at a charge of +1 misses being stable by 0.16 eV where it comes nearest. In that state, with one unpaired electron and 80% of the atoms' spin on one O, it has 6 O at 1.78 to 1.87 Å, where Zr had 7 O at 2.03 to 2.33 Å (of which 1 O is now 3.11 Å away), and lies 0.4 Å off the site.", "At a charge of +4 or +2, some of the holes are in a bond between the host's own O atoms. In DD-RSH-CAM the lowest such bond that we found in the perfect crystal, calculated likewise, has its own level (+2/0) 1.41 eV above the valence-band top. The perfect crystal wasn't tried with several such bonds, which may attract each other, so a level at which a second one forms may still be the host's."]}, "run_times": ["HSE06 single point, with a search for lower states, in our DFT code, 2 runs (96 atoms): 512 to 2,147 s each on 8 vCPUs (AMD EPYC, Intel Xeon).", "HSE06 relaxation, with a search for lower states, in our DFT code, 9 runs (96 atoms): 405 to 2,279 s each on 8 vCPUs (AMD EPYC, Intel Xeon).", "HSE06 band edges of the host in our DFT code (12 atoms): 16 s on 16 vCPUs (AMD EPYC).", "HSE06 relaxation of the host's own cell in our DFT code (12 atoms): 37 s on 8 vCPUs (AMD EPYC).", "HSE06 band edges of the host in our DFT code (12 atoms): 73 s on 8 vCPUs (Intel Xeon).", "DD-RSH-CAM single point, with a search for lower states, in our DFT code, 2 runs (96 atoms): 825 to 1,127 s each on 8 vCPUs (AMD EPYC).", "DD-RSH-CAM relaxation, with a search for lower states, in our DFT code, 9 runs (96 atoms): 855 to 7,944 s each on 8 vCPUs (AMD EPYC, Intel Xeon).", "DD-RSH-CAM band edges of the host in our DFT code (12 atoms): 26 s on 16 vCPUs (AMD EPYC).", "DD-RSH-CAM relaxation of the host's own cell in our DFT code (12 atoms): 79 s on 8 vCPUs (AMD EPYC).", "DD-RSH-CAM band edges of the host in our DFT code (12 atoms): 36 s on 8 vCPUs (AMD EPYC).", "HSE06 single point of a reference in our DFT code, 2 runs (2 atoms): 11 to 41 s each on 8 vCPUs (AMD EPYC).", "r²SCAN single point, with a search for lower states, in our DFT code, 6 runs (96 atoms): 52 to 297 s each on 8 vCPUs (AMD EPYC, Intel Xeon).", "r²SCAN single point of a reference in our DFT code, 2 runs (2 atoms): 3 to 8 s each on 8 vCPUs (AMD EPYC).", "G₀W₀ of the host in our DFT code (12 atoms): 18 s on 16 vCPUs (AMD EPYC).", "G₀W₀ of a doped supercell in our DFT code (96 atoms): 81 s on 16 vCPUs (AMD EPYC)."]}